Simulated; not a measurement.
{"formula": "Na6CdF12", "space_group": "R-3", "property": "orbital make-up of the electronic states", "method": {"name": "r²SCAN, with Löwdin's projections of the states", "program": "our DFT code", "known_error": "In our tests on 61 crystals, our DFT code and VASP agreed within 0.05 eV on a centre and 1 point on a share nine times in ten, but another choice of orbitals often changes a share by 10 to 60% of itself, and typically moves a centre by 0.1 eV, or by 0.3 for an early metal's d and 0.7 for a metal's p."}, "notes": ["Our DFT code projects the states on free atoms' orbitals, made orthogonal by Löwdin's method, and our own script averages over energy, so counts and shares are approximate.", "A shell's centre is the mean energy of the middle 80% of its filled states, over all its element's atoms, and its marks are the means around their 10% and 90% points. Its count includes its share of the bonds, so a formally empty shell has one too.", "What a shell has below the lowest energy that is counted, as in the 2s bands of N, O and F, is left out, so its count can be short.", "In our tests against measurement (in arXiv:1505.05245 and arXiv:2007.11150), r²SCAN put the d states of Zn and Cd 1.6 to 3.2 eV too high.", "Energies are from the Fermi level, and states are counted down to −12 eV, or −17 for Cd 4d. A shell may have gaps between its marks, so its centre is a mean and needn't be a level. Weight in a distant band can pull a mark far out, and the centre too.", "Densities of states are of both spins, and are converged to about 5%, except beside narrow peaks and in dips. Those at the Fermi level are averaged over about 0.1 eV, so beside a steep edge they take in its tail.", "The rest of the states lies in shells that aren't named, such as most elements' outer s, or in no orbital, as between the atoms. Most metals' empty p shells aren't projected on, so their neighbours' counts and shares take in part of that weight.", "The remaining notes are on the crystal's structure and ground state.", "r²SCAN can give a metal moments that are too large, or that the real one lacks, and can choose the wrong order."], "caution": "The crystal's structure or ground state is in some doubt; see the notes after the results.", "values": {"filled_shells": {"Cd 4d": {"electrons_per_atom": 9.7, "centre_eV": -5.68, "lower_mark_eV": -6.2, "upper_mark_eV": -3.1}, "F 2p": {"electrons_per_atom": 5.6, "centre_eV": -2.13, "lower_mark_eV": -3.7, "upper_mark_eV": -1.2}}, "states_at_the_fermi_level_per_eV_per_atom": 0.23, "mean_states_per_eV_per_atom_in_ranges_from_the_fermi_level": {"−1.5 to 0 eV": 0.59, "−0.3 to 0 eV": 0.18, "0 to 0.3 eV": 0.18, "0 to 1.5 eV": 0.14}, "shares_at_the_fermi_level_percent": {"F 2p": 81, "Cd 4d": 17, "the rest": 1}, "states_at_the_fermi_level_per_eV_per_atom_of_its_element": {"Cd 4d": 0.77, "F 2p": 0.3}}, "structure": {"cell": {"a": 10.039, "c": 9.133}, "sites": [["Na", "18f", 0.0569, 0.4706, 0.3193], ["Cd", "3a", 0, 0, 0], ["F", "18f", 0.0478, 0.2058, 0.8883], ["F", "18f", 0.0813, 0.2481, 0.3889]], "relaxed_in": "r²SCAN", "starting_structure": "a calculated one from the Alexandria database"}, "ground_state": {"method": "r²SCAN", "program": "our DFT code", "energy_above_hull_meV_per_atom": 47, "magnetic_order": "ferromagnetic", "kind_of_order_is_decided_in_this_method": false}, "notes_on_the_results": {"notes": ["Within 1.5 eV of the Fermi level the density of states, per eV and atom and averaged over about 0.1 eV, is highest (1.85) at the lower end of that range. Within 1.5 eV of the Fermi level it is lowest (0.000) at the upper end of that range.", "The remaining notes are on the crystal's structure and ground state.", "The magnetic order is undecided, since the lowest states are too close to rank with confidence.", "The ground state's Fermi level lies about 0.2 eV below a gap of about 0.3 eV, with 1 hole between them for every 19 atoms. The crystal's carriers and moments are those of holes in its anions' p bands. A functional without exact exchange spreads such holes too far, and so can a hybrid on the same symmetric structure. A real crystal would probably trap them, on single anions or in bonds between two, and not be a magnetic metal."]}, "run_times": {"this_property": ["Our DFT code, r²SCAN single point with density of states (19 atoms, 6×6×6 k-mesh, 11×11×11 k-mesh for the density of states, spin-polarised): 63 s on 16 vCPUs (Intel Xeon)."]}}